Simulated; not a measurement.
{"formula": "MnVO3", "space_group": "P-1", "property": "infrared spectrum", "method": {"name": "r²SCAN+U (U = 1.7 eV on Mn and 1 eV on V), from the harmonic vibrations at Γ and the Born charges, with those charges from Berry phases, and with the electronic permittivity in HSE06", "program": "dft", "known_error": "In our tests of r²SCAN on 200 measured infrared and Raman lines of 41 crystals, half of the frequencies were within 1.6% and nine in ten within 7%, soft ones worst, but no intensity was compared with a measurement; none of those tests was on a magnet."}, "notes": ["In our tests HSE06's electronic permittivity was 5% below the measured one in MnO, and 7 to 25% below PBEsol+U's in four oxides.", "By symmetry, the optical modes are 15Ag, seen in Raman spectra alone; and 12Au, seen in infrared spectra alone.", "Only a few kinds of bond are examined in naming a mode's motion, so it may also stretch others.", "The lines are at their harmonic, transverse frequencies. Stability away from Γ wasn't calculated. Intensities are areas, averaged over directions and for a mole of the formula as it's written. A relative one has the largest as 100, and is null where symmetry forbids the line. Only the main shares of the kinetic energy are given.", "The remaining notes are on the crystal's structure and ground state.", "In our tests on oxides, the gap in r²SCAN with a U missed measured ones by 0.5 eV on average, and was about as often too wide as too narrow.", "r²SCAN+U can choose the wrong magnetic order, or give one to a crystal that really has none.", "With a U, an order of the d orbitals can distort a crystal far more than it really does."], "caution": "The crystal's structure or ground state is in some doubt; see the notes after the results.", "values": {"infrared_active_lines": 12, "strongest_line_cm-1": 535, "its_intensity_km_per_mol": 1070, "total_intensity_km_per_mol": 5574, "highest_polar_longitudinal_frequency_cm-1": 781, "lines": [{"frequency_cm-1": 158, "symmetry": "Ag", "relative_intensity": null, "raman_active": true, "kinetic_energy": "Mn 88%"}, {"frequency_cm-1": 193, "symmetry": "Ag", "relative_intensity": null, "raman_active": true, "kinetic_energy": "Mn 78%, O 18%"}, {"frequency_cm-1": 198, "symmetry": "Au", "relative_intensity": 9, "raman_active": false, "kinetic_energy": "Mn 59%, V 25%, O 16%"}, {"frequency_cm-1": 203, "symmetry": "Au", "relative_intensity": 30, "raman_active": false, "kinetic_energy": "Mn 58%, O 33%"}, {"frequency_cm-1": 212, "symmetry": "Ag", "relative_intensity": null, "raman_active": true, "kinetic_energy": "Mn 43%, O 29%, V 28%"}, {"frequency_cm-1": 238, "symmetry": "Ag", "relative_intensity": null, "raman_active": true, "kinetic_energy": "Mn 50%, V 33%, O 17%"}, {"frequency_cm-1": 239, "symmetry": "Au", "relative_intensity": 13, "raman_active": false, "kinetic_energy": "Mn 55%, V 28%, O 17%"}, {"frequency_cm-1": 249, "symmetry": "Ag", "relative_intensity": null, "raman_active": true, "kinetic_energy": "O 49%, V 31%, Mn 20%"}, {"frequency_cm-1": 275, "symmetry": "Au", "relative_intensity": 62, "raman_active": false, "kinetic_energy": "O 80%, V 16%"}, {"frequency_cm-1": 278, "symmetry": "Ag", "relative_intensity": null, "raman_active": true, "kinetic_energy": "O 81%, V 17%"}, {"frequency_cm-1": 301, "symmetry": "Ag", "relative_intensity": null, "raman_active": true, "kinetic_energy": "V 52%, O 45%"}, {"frequency_cm-1": 346, "symmetry": "Au", "relative_intensity": 43, "raman_active": false, "kinetic_energy": "O 77%, V 18%"}, {"frequency_cm-1": 362, "symmetry": "Ag", "relative_intensity": null, "raman_active": true, "kinetic_energy": "O 63%, V 33%"}, {"frequency_cm-1": 373, "symmetry": "Au", "relative_intensity": 34, "raman_active": false, "kinetic_energy": "O 71%, V 22%"}, {"frequency_cm-1": 378, "symmetry": "Ag", "relative_intensity": null, "raman_active": true, "kinetic_energy": "O 51%, V 43%"}, {"frequency_cm-1": 387, "symmetry": "Au", "relative_intensity": 45, "raman_active": false, "kinetic_energy": "O 91%"}, {"frequency_cm-1": 433, "symmetry": "Au", "relative_intensity": 66, "raman_active": false, "kinetic_energy": "O 94%", "motion": "stretches V–O"}, {"frequency_cm-1": 434, "symmetry": "Ag", "relative_intensity": null, "raman_active": true, "kinetic_energy": "O 86%"}, {"frequency_cm-1": 460, "symmetry": "Ag", "relative_intensity": null, "raman_active": true, "kinetic_energy": "O 86%"}, {"frequency_cm-1": 462, "symmetry": "Au", "relative_intensity": 60, "raman_active": false, "kinetic_energy": "O 71%, V 28%", "motion": "stretches V–O"}, {"frequency_cm-1": 478, "symmetry": "Ag", "relative_intensity": null, "raman_active": true, "kinetic_energy": "O 97%", "motion": "stretches V–O"}, {"frequency_cm-1": 535, "symmetry": "Au", "relative_intensity": 100, "raman_active": false, "kinetic_energy": "O 82%, V 17%", "motion": "stretches V–O"}, {"frequency_cm-1": 550, "symmetry": "Au", "relative_intensity": 39, "raman_active": false, "kinetic_energy": "O 82%, V 17%", "motion": "stretches V–O"}, {"frequency_cm-1": 580, "symmetry": "Ag", "relative_intensity": null, "raman_active": true, "kinetic_energy": "O 94%", "motion": "stretches V–O"}, {"frequency_cm-1": 607, "symmetry": "Ag", "relative_intensity": null, "raman_active": true, "kinetic_energy": "O 88%", "motion": "stretches V–O"}, {"frequency_cm-1": 672, "symmetry": "Au", "relative_intensity": 20, "raman_active": false, "kinetic_energy": "O 93%", "motion": "stretches V–O"}, {"frequency_cm-1": 673, "symmetry": "Ag", "relative_intensity": null, "raman_active": true, "kinetic_energy": "O 91%", "motion": "stretches V–O"}]}, "structure": {"cell": {"a": 5.012, "b": 5.099, "c": 5.515, "alpha": 62.56, "beta": 64.61, "gamma": 61.57}, "sites": [["Mn", "2i", 0.1449, 0.1371, 0.08], ["V", "2i", 0.354, 0.3365, 0.4521], ["O", "2i", 0.0751, 0.4464, 0.2714], ["O", "2i", 0.2805, 0.9343, 0.7293], ["O", "2i", 0.4713, 0.7141, 0.2645]], "relaxed_in": "r²SCAN+U (U = 1.7 eV on Mn and 1 eV on V)", "starting_structure": "a calculated one from the Open Quantum Materials Database"}, "ground_state": {"method": "r²SCAN+U", "program": "dft", "energy_above_hull_meV_per_atom": 13, "magnetic_order": "antiferromagnetic"}, "notes_on_the_results": {"notes": ["The Born charges, as means over directions and each element's atoms, are 2.58 for Mn, 4.79 for V and −2.46 for O. A line's dipole needn't follow from the mean Born charges, since their principal values run from 3.17 to 6.15 for V and from −3.78 to −1.23 for O.", "The remaining notes are on the crystal's structure and ground state.", "The crystal's relaxation began in space group R-3 with 10 atoms in the primitive cell, and didn't keep that symmetry.", "The pattern of the opposed spins is in doubt, since the order that was lowest in rougher runs seems to lack a change of structure by which the ground state gained.", "Against the structure on which the magnetic orders were first compared, the lowest one's relaxation strains the crystal by up to 2.9% and shifts atoms by up to 0.08 Å."]}, "run_times": {"this_property": ["r²SCAN+U finite-difference Γ-point phonons with their ground state (20 atoms, 108 k-points, spin-polarised): 14 min on 16 vCPUs (Intel Xeon).", "r²SCAN+U single point with Berry-phase polarisation, 31 runs (20 atoms, 245 k-points, spin-polarised): 35 s to 3.5 min each on 16 vCPUs (Intel Xeon), summing to 59 min.", "HSE06 single point (20 atoms, 48 k-points, spin-polarised): 11 min on 16 vCPUs (Intel Xeon).", "HSE06 DFPT permittivity and Born charges with their ground state (20 atoms, 48 k-points, further k-points of its own for the field's response, spin-polarised): 14 min on 32 vCPUs (Intel Xeon).", "Together these used 30 vCPU-hours."]}}